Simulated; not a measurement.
{"formula": "In2Sn2Se5", "space_group": "C2/m", "property": "band gap under pressure", "method": {"name": "r²SCAN+rVV10, from cells of slightly less and more volume with the shape and atoms relaxed, at 0 K", "program": "dft", "known_error": "In our tests of r²SCAN on nine mostly stiff crystals without moments, the gap's dE/d ln V was on average 1.0 eV from the measured one and its dE/dP 7 meV per GPa, though a soft crystal's error per GPa can be many times that."}, "notes": ["The slopes leave out spin–orbit coupling, which can change them."], "caution": "Some of these results are doubtful; see the notes after them.", "structure": {"cell": {"a": 14.413, "b": 4.159, "c": 10.841, "beta": 122.74}, "sites": [["In", "4i", 0.2185, 0, 0.6082], ["Sn", "4i", 0.4076, 0, 0.0835], ["Se", "2a", 0, 0, 0], ["Se", "4i", 0.1993, 0, 0.8248], ["Se", "4i", 0.3865, 0, 0.5702]], "relaxed_in": "r²SCAN+rVV10", "starting_structure": "a calculated one from the Alexandria database"}, "values": {"gap_slope_with_pressure_meV_per_GPa": -116, "gap_slope_with_log_volume_eV": 1.99, "least_direct_gap_slope_with_log_volume_eV": null, "hydrostatic_bulk_modulus_GPa": 17.2}, "ground_state": {"method": "r²SCAN+rVV10", "program": "dft", "energy_above_hull_meV_per_atom": 116, "band_gap_eV": 0.27, "band_gap_with_spin_orbit_eV": 0.26, "magnetic_order": "none"}, "notes_on_the_results": {"notes": ["With 1% less and more volume (steps of 0.01 in ln V), and the shape and atoms relaxed, the pressure changes by +0.18 and −0.16 GPa, which is a bulk modulus of 17.2 GPa. Each 1% of volume changes a by 0.37%, b by 0.16% and c by −0.11%, and the angles too.", "The r²SCAN+rVV10 gap changes by −19 meV when squeezed and by +21 meV when stretched, so dE/d ln V is 1.99 eV and dE/dP is −115.7 meV per GPa.", "The least direct gap changes by +34 meV when squeezed and by −26 meV when stretched. Those make no single slope. The squeezed side alone gives a dE/d ln V of −3.40 eV and the stretched side −2.64, and neither counts as a result.", "The remaining notes are on the crystal's structure and ground state.", "In r²SCAN+rVV10, a gap as narrow as this crystal's is often half the real one, or less."]}, "run_times": {"this_property": ["r²SCAN+rVV10 relaxation in a fixed cell, 9 runs (9 atoms, 144 k-points): from 20 s to 40 s (both of those: 5 steps) on 16 vCPUs (Intel Xeon), summing to 4.5 min.", "r²SCAN+rVV10 single point with band energies, 3 runs (9 atoms, 108 k-points): from 21 s (bands at 141 k-points) to 24 s (bands at 157 k-points) on 16 vCPUs (Intel Xeon), summing to 68 s.", "Together these used 90 vCPU-minutes."]}}